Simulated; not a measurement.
{"material": "LaC₂ on 6H-SiC(0001)", "family": "contacts to silicon carbide", "design": {"semiconductor": "6H-SiC", "face": "(0001)", "contact": "LaC2"}, "name": "LaC₂ on 6H-SiC(0001)", "semiconductor": "6H-SiC", "semiconductor_face": "(0001)", "contact": "LaC2", "contact_structure": "relaxed from COD 4124622", "contact_space_group": "I4/mmm", "spin": "none, so any magnetic order is left out", "terminating_element": null, "segregated_element": null, "method": "Periodic cells of alternating semiconductor and contact, each with two interfaces and its own orientation of the contact, which takes the strain. The learned potential PET-MAD chose each cell's endings and arrangement. Our DFT code then relaxed all but the semiconductor's middle in r²SCAN (PAW, 480 eV). A barrier joins r²SCAN's Fermi level to the bulk's HSE06 band edges through the electrostatic potential in that middle, with spin–orbit coupling in the valence edge. It is the named face's, and the interface energy is the mean of that face's and the opposite one's. The interface energy is against the bulk semiconductor and the strained contact, whose strain energy is the learned potential's, at the chemical potentials given, which are in the middle of any range that is left free, and against the pure element for any added atoms. That with no reservoir has each cell at the potentials that favour it least, of those that the two crystals allow. A relaxation has settled once its forces are under 0.12 eV/Å and the next step promises under 0.03 eV, or once they are under 0.35 eV/Å and two steps have gained under 0.03 eV.", "check_against_measurements": {"summary": "This method failed its comparison with measurements on such contacts. Against 8 published barriers of cleanly laid or reacted contacts on bare 6H-SiC, it was 0.39 eV off (root mean square), and 0.18 eV too high on average. Seven more, on oxygen-covered 3C-SiC, were 0.71 eV too low. Over all 15, the difference between two contacts was 0.51 eV off, which is worse than the 0.41 eV of predicting none, and had the right sign in only 12 of 23 pairs that differ by 0.2 eV or more. Most compounds, and interface energies, are unchecked. The calculated gaps are 0.11 to 0.14 eV under the measured ones in Hara's thesis (Kyoto University). So these values are this method's, and aren't known to be a real contact's.", "properties": {}}, "notes": ["on this polar face the barrier is rough, as the potential's slope in the semiconductor's middle is followed in a straight line to the face", "every interface is clean and at 0 K; the search lets the outer 3 to 4 Å of each crystal mix, which for a reactive metal can take up most or all of the contact, as that may be only 11 Å thick", "the search is short and can miss the lowest arrangement, and the barriers have no image lowering or band bending", "the k-mesh is shifted to leave out the zone's centre, so states at a band's very edge aren't sampled; a negative barrier means that the Fermi level lies in the band, and its size is rough", "VASP supplied the band edges' small steps from the k-mesh to the true extrema, and the spin–orbit shift", "the search could add or remove outer atoms, so the element that meets the contact needn't be the one that usually ends this face"], "electron_barrier_eV": 0.74, "hole_barrier_eV": 2.17, "hse06_band_gap_eV": 2.91, "interface_energy_J_per_m2": 1.83, "interface_energy_with_no_reservoir_J_per_m2": 1.98, "values_are": "means over the cells", "cells_without_a_result": 0, "barrier_standard_error_eV": 0.3, "barrier_standard_error_is": "from these cells' scatter", "chemical_potentials_against_the_elements_eV": {"Si": -0.41, "C": -0.3, "La": -0.6}, "cells": [{"contact_face": "(001)", "contact_strains_percent": [-0.9, -4.7], "area_angstrom2": 73.8, "formula": "C120La20Si81", "electron_barrier_eV": 0.94, "hole_barrier_eV": 1.97, "interface_energy_J_per_m2": 1.75, "rough_electron_barrier_at_the_opposite_face_eV": 1.43, "k_mesh": [6, 2, 1], "largest_force_eV_per_angstrom": 0.074, "relaxation_settled": true, "thickest_mixed_layer_angstrom": 0.0, "contact_atoms": 58, "contact_atoms_over_3.6_angstrom_from_the_semiconductors": 31, "structure_from_the_learned_potential": {"lattice_angstrom": [[0.0, 5.329, 0.0], [-13.845, -2.664, 0.0], [4.628, 1.02, 35.833]], "species": ["C", "C", "C", "C", "C", "La", "La", "La", "La", "La", "C", "C", "C", "C", "C", "C", "C", "C", "C", "C", "C", "C", "C", "Si", "Si", "Si", "Si", "Si", "Si", "Si", "Si", "Si", "C", "C", "C", "C", "C", "C", "C", "C", "C", "Si", "Si", "Si", "Si", "Si", "Si", "Si", "Si", "Si", "C", "C", "C", "C", "C", "C", "C", "C", "C", "Si", "Si", "Si", "Si", "Si", "Si", "Si", "Si", "Si", "C", "C", "C", "C", "C", "C", "C", "C", "C", "Si", "Si", "Si", "Si", "Si", "Si", "Si", "Si", "Si", "C", "C", "C", "C", "C", "C", "C", "C", "C", "Si", "Si", "Si", "Si", "Si", "Si", "Si", "Si", "Si", "C", "C", "C", "C", "C", "C", "C", "C", "C", "Si", "Si", "Si", "Si", "Si", "Si", "Si", "Si", "Si", "C", "C", "C", "C", "C", "C", "C", "C", "C", "Si", "Si", "Si", "Si", "Si", "Si", "Si", "Si", "Si", "C", "C", "C", "C", "C", "C", "C", "C", "C", "Si", "Si", "Si", "Si", "Si", "Si", "Si", "Si", "Si", "C", "C", "C", "C", "C", "C", "C", "C", "C", "Si", "Si", "Si", "Si", "Si", "Si", "Si", "Si", "Si", "C", "C", "C", "C", "C", "La", "La", "La", "La", "La", "C", "C", "C", "C", "C", "C", "C", "C", "C", "C", "La", "La", "La", "La", "La", "C", "C", "C", "C", "C", "C", "C", "C", "C", "C", "La", "La", "La", "La", "La", "C", "C", "C", "C", "C"], "cartesian_positions_angstrom": [[-6.16, 1.095, -13.625], [-3.335, 3.508, -13.108], [-8.969, 3.509, -13.108], [-11.574, 0.84, -13.014], [-0.737, 0.84, -13.014], [-6.157, 3.473, -13.004], [-8.504, 0.84, -12.932], [-3.814, 0.84, -12.933], [-0.616, 3.502, -12.901], [-11.704, -1.828, -12.905], [-9.097, 3.522, -11.83], [-3.221, 3.522, -11.828], [-11.145, 0.859, -11.808], [-1.168, 0.859, -11.809], [-1.51, 0.879, -10.44], [-10.798, 0.879, -10.439], [-9.229, 3.548, -10.427], [-3.079, 3.547, -10.426], [-4.603, 0.886, -10.381], [-7.706, 0.886, -10.383], [-12.304, -1.778, -10.359], [-0.005, 3.552, -10.36], [-6.154, 3.553, -10.371], [-6.155, 1.776, -9.854], [-4.698, -0.846, -9.773], [-7.611, -0.845, -9.774], [-12.385, 1.818, -9.745], [-13.77, -0.846, -9.745], [-3.138, 1.731, -9.746], [-9.172, 1.732, -9.746], [-10.825, -0.928, -9.73], [-1.484, 4.402, -9.729], [-6.155, 1.77, -7.889], [-9.251, 1.778, -7.878], [-3.057, 1.778, -7.877], [-10.756, -0.884, -7.868], [-1.553, 4.445, -7.867], [-4.608, 4.436, -7.872], [-7.701, -0.892, -7.872], [-12.307, 1.773, -7.86], [-13.847, -0.891, -7.859], [-4.63, 2.66, -7.256], [-7.679, 2.66, -7.256], [-6.154, 0.005, -7.25], [-9.219, -0.001, -7.236], [-3.09, -0.001, -7.236], [-10.774, 2.663, -7.231], [-13.846, -2.664, -7.229], [-1.534, 2.663, -7.231], [-12.308, 0.001, -7.229], [-12.306, -0.002, -5.341], [-9.231, 0.003, -5.344], [-10.77, 2.667, -5.342], [-6.154, -0.004, -5.348], [-7.695, 2.662, -5.352], [-3.078, 0.003, -5.344], [-4.614, 2.661, -5.352], [-0.003, -0.002, -5.341], [-1.539, 2.667, -5.342], [-0.002, 1.776, -4.718], [-10.766, -0.887, -4.718], [-12.307, 1.776, -4.718], [-7.69, -0.891, -4.725], [-9.227, 1.778, -4.721], [-4.618, 4.438, -4.725], [-6.154, 1.773, -4.727], [-1.542, 4.442, -4.717], [-3.081, 1.778, -4.721], [0.0, 1.776, -2.831], [-10.768, -0.888, -2.831], [-12.307, 1.776, -2.831], [-7.692, -0.888, -2.831], [-9.23, 1.776, -2.831], [-4.615, 4.441, -2.831], [-6.153, 1.776, -2.831], [-1.538, 4.441, -2.831], [-3.077, 1.776, -2.831], [-1.538, 0.888, -2.204], [-12.307, -1.776, -2.204], [0.0, 3.553, -2.204], [-9.23, -1.776, -2.204], [-10.768, 0.888, -2.204], [-6.153, 3.553, -2.204], [-7.692, 0.888, -2.204], [-3.077, 3.553, -2.204], [-4.615, 0.888, -2.204], [-1.538, 0.888, -0.317], [-12.307, -1.776, -0.317], [0.0, 3.553, -0.317], [-9.23, -1.776, -0.317], [-10.768, 0.888, -0.317], [-6.153, 3.553, -0.317], [-7.692, 0.888, -0.317], [-3.077, 3.553, -0.317], [-4.615, 0.888, -0.317], [-12.307, 0.0, 0.314], [-9.23, 0.0, 0.314], [-10.768, 2.664, 0.314], [-6.153, 0.0, 0.314], [-7.692, 2.664, 0.314], [-3.077, 0.0, 0.314], [-4.615, 2.664, 0.314], [0.0, 0.0, 0.314], [-1.538, 2.664, 0.314], [-12.307, 0.0, 2.206], [-9.23, 0.0, 2.206], [-10.768, 2.664, 2.206], [-6.153, 0.0, 2.206], [-7.692, 2.664, 2.206], [-3.077, 0.0, 2.206], [-4.615, 2.664, 2.206], [0.0, 0.0, 2.206], [-1.538, 2.664, 2.206], [-1.538, 0.888, 2.831], [-12.307, -1.776, 2.831], [0.0, 3.553, 2.831], [-9.23, -1.776, 2.831], [-10.768, 0.888, 2.831], [-6.153, 3.553, 2.831], [-7.692, 0.888, 2.831], [-3.077, 3.553, 2.831], [-4.615, 0.888, 2.831], [-1.538, 0.876, 4.734], [-12.311, -1.768, 4.724], [-0.006, 3.55, 4.73], [-9.229, -1.78, 4.718], [-10.769, 0.894, 4.72], [-6.152, 3.558, 4.72], [-7.693, 0.884, 4.718], [-3.07, 3.551, 4.73], [-4.61, 0.896, 4.724], [-0.012, 1.774, 5.356], [-10.762, -0.883, 5.331], [-12.313, 1.784, 5.334], [-7.696, -0.892, 5.342], [-9.226, 1.773, 5.343], [-4.609, 4.448, 5.333], [-6.16, 1.781, 5.331], [-1.538, 4.429, 5.376], [-3.065, 1.775, 5.356], [-12.318, 1.79, 7.215], [-4.604, -0.875, 7.215], [-6.167, 1.785, 7.215], [-10.754, -0.88, 7.215], [-7.7, -0.893, 7.241], [-9.223, 1.771, 7.242], [-0.02, 1.774, 7.265], [-3.057, 1.774, 7.265], [-1.539, 4.422, 7.305], [-12.305, 0.006, 7.804], [-4.618, 2.67, 7.806], [-10.769, 2.669, 7.82], [-6.154, 0.004, 7.818], [-7.699, 2.666, 7.882], [-9.224, 0.001, 7.883], [-0.001, 5.331, 7.897], [-3.077, 0.002, 7.898], [-1.539, 2.65, 7.962], [-12.286, 0.005, 9.649], [-4.638, 2.669, 9.652], [-6.154, 0.002, 9.686], [-10.77, 2.666, 9.688], [-13.842, -2.655, 9.821], [-3.083, 0.008, 9.822], [-7.72, 2.677, 9.836], [-9.204, 0.012, 9.839], [-1.54, 2.64, 10.026], [-12.271, 1.742, 10.332], [-4.654, 4.408, 10.333], [-6.124, 1.758, 10.339], [-10.802, -0.906, 10.34], [-7.623, -0.861, 10.423], [-9.299, 1.805, 10.425], [-13.678, -0.888, 10.471], [-3.245, 1.775, 10.473], [-1.539, 4.486, 10.506], [-12.858, -0.858, 12.261], [-4.053, 1.807, 12.263], [-7.268, -0.785, 12.292], [-9.648, 1.884, 12.291], [-1.543, 4.608, 12.373], [-9.95, -0.773, 13.272], [-6.959, 1.891, 13.28], [-1.529, 1.932, 13.269], [-4.284, -0.808, 13.331], [-12.631, 1.858, 13.333], [-12.732, -0.82, 13.579], [-4.171, 1.844, 13.581], [-7.18, -0.772, 13.596], [-9.724, 1.892, 13.596], [-1.529, 4.589, 13.69], [-12.573, 1.857, 15.874], [-9.897, -0.796, 15.834], [-4.337, -0.808, 15.873], [-1.532, 1.888, 15.786], [-7.014, 1.87, 15.837], [-1.527, 4.546, 16.347], [-12.609, -0.799, 16.384], [-7.087, -0.792, 16.406], [-4.291, 1.865, 16.384], [-9.813, 1.872, 16.405], [-12.59, 1.867, 17.164], [-9.846, -0.794, 17.126], [-4.311, -0.798, 17.163], [-1.529, 1.879, 17.073], [-7.055, 1.87, 17.13], [-1.531, 4.546, 18.953], [-12.588, -0.794, 19.015], [-7.078, -0.795, 19.044], [-4.312, 1.87, 19.015], [-9.82, 1.869, 19.047], [-4.313, -0.794, 19.717], [-1.523, 1.901, 19.714], [-9.827, -0.796, 19.7], [-7.062, 1.869, 19.702], [-12.574, 1.871, 19.716], [-1.518, 4.605, 20.227], [-12.582, -0.798, 20.298], [-7.106, -0.794, 20.338], [-4.314, 1.863, 20.299], [-9.785, 1.871, 20.341]]}, "structure_relaxed_in_r2scan": {"lattice_angstrom": [[0.0, 5.329, 0.0], [-13.845, -2.664, 0.0], [4.63, 0.98, 35.869]], "species": ["C", "C", "C", "C", "C", "La", "La", "La", "La", "La", "C", "C", "C", "C", "C", "C", "C", "C", "C", "C", "C", "C", "C", "Si", "Si", "Si", "Si", "Si", "Si", "Si", "Si", "Si", "C", "C", "C", "C", "C", "C", "C", "C", "C", "Si", "Si", "Si", "Si", "Si", "Si", "Si", "Si", "Si", "C", "C", "C", "C", "C", "C", "C", "C", "C", "Si", "Si", "Si", "Si", "Si", "Si", "Si", "Si", "Si", "C", "C", "C", "C", "C", "C", "C", "C", "C", "Si", "Si", "Si", "Si", "Si", "Si", "Si", "Si", "Si", "C", "C", "C", "C", "C", "C", "C", "C", "C", "Si", "Si", "Si", "Si", "Si", "Si", "Si", "Si", "Si", "C", "C", "C", "C", "C", "C", "C", "C", "C", "Si", "Si", "Si", "Si", "Si", "Si", "Si", "Si", "Si", "C", "C", "C", "C", "C", "C", "C", "C", "C", "Si", "Si", "Si", "Si", "Si", "Si", "Si", "Si", "Si", "C", "C", "C", "C", "C", "C", "C", "C", "C", "Si", "Si", "Si", "Si", "Si", "Si", "Si", "Si", "Si", "C", "C", "C", "C", "C", "C", "C", "C", "C", "Si", "Si", "Si", "Si", "Si", "Si", "Si", "Si", "Si", "C", "C", "C", "C", "C", "La", "La", "La", "La", "La", "C", "C", "C", "C", "C", "C", "C", "C", "C", "C", "La", "La", "La", "La", "La", "C", "C", "C", "C", "C", "C", "C", "C", "C", "C", "La", "La", "La", "La", "La", "C", "C", "C", "C", "C"], "cartesian_positions_angstrom": [[-6.153, 1.266, -13.674], [-3.34, 3.559, -13.076], [-8.972, 3.557, -13.077], [-11.555, 0.895, -13.002], [-0.755, 0.896, -13.003], [-6.156, 3.58, -13.0], [-8.5, 0.887, -13.01], [-3.809, 0.888, -13.008], [-0.601, 3.559, -12.962], [-11.707, -1.771, -12.964], [-9.095, 3.54, -11.804], [-3.213, 3.54, -11.803], [-11.155, 0.885, -11.789], [-1.153, 0.885, -11.789], [-1.503, 0.875, -10.421], [-10.805, 0.875, -10.421], [-9.228, 3.537, -10.4], [-3.079, 3.537, -10.399], [-4.6, 0.868, -10.402], [-7.707, 0.868, -10.403], [-12.302, -1.782, -10.365], [-0.005, 3.547, -10.365], [-6.154, 3.545, -10.37], [-6.154, 1.766, -9.858], [-4.698, -0.854, -9.768], [-7.609, -0.854, -9.768], [-12.39, 1.82, -9.746], [-13.762, -0.845, -9.746], [-3.144, 1.719, -9.752], [-9.164, 1.719, -9.753], [-10.824, -0.938, -9.731], [-1.484, 4.391, -9.731], [-6.154, 1.761, -7.89], [-9.25, 1.773, -7.879], [-3.057, 1.774, -7.879], [-10.755, -0.886, -7.865], [-1.553, 4.444, -7.865], [-4.608, 4.429, -7.867], [-7.699, -0.899, -7.867], [-12.305, 1.768, -7.857], [-13.848, -0.897, -7.857], [-4.632, 2.654, -7.255], [-7.676, 2.654, -7.255], [-6.154, -0.0, -7.248], [-9.216, -0.006, -7.235], [-3.092, -0.005, -7.235], [-10.771, 2.659, -7.232], [-13.845, -2.668, -7.229], [-1.536, 2.659, -7.232], [-12.307, -0.003, -7.229], [-12.305, -0.005, -5.34], [-9.23, 0.0, -5.343], [-10.768, 2.665, -5.342], [-6.153, -0.007, -5.345], [-7.694, 2.658, -5.35], [-3.077, 0.0, -5.343], [-4.613, 2.658, -5.35], [-0.002, -0.005, -5.34], [-1.539, 2.665, -5.342], [-0.001, 1.774, -4.718], [-10.765, -0.889, -4.717], [-12.306, 1.774, -4.718], [-7.69, -0.894, -4.724], [-9.226, 1.775, -4.72], [-4.617, 4.435, -4.724], [-6.154, 1.77, -4.726], [-1.542, 4.44, -4.717], [-3.08, 1.775, -4.72], [0.0, 1.776, -2.831], [-10.768, -0.888, -2.831], [-12.307, 1.776, -2.831], [-7.692, -0.888, -2.831], [-9.23, 1.776, -2.831], [-4.615, 4.441, -2.831], [-6.153, 1.776, -2.831], [-1.538, 4.441, -2.831], [-3.077, 1.776, -2.831], [-1.538, 0.888, -2.204], [-12.307, -1.776, -2.204], [0.0, 3.553, -2.204], [-9.23, -1.776, -2.204], [-10.768, 0.888, -2.204], [-6.153, 3.553, -2.204], [-7.692, 0.888, -2.204], [-3.077, 3.553, -2.204], [-4.615, 0.888, -2.204], [-1.538, 0.888, -0.317], [-12.307, -1.776, -0.317], [0.0, 3.553, -0.317], [-9.23, -1.776, -0.317], [-10.768, 0.888, -0.317], [-6.153, 3.553, -0.317], [-7.692, 0.888, -0.317], [-3.077, 3.553, -0.317], [-4.615, 0.888, -0.317], [-12.307, 0.0, 0.314], [-9.23, 0.0, 0.314], [-10.768, 2.664, 0.314], [-6.153, 0.0, 0.314], [-7.692, 2.664, 0.314], [-3.077, 0.0, 0.314], [-4.615, 2.664, 0.314], [0.0, 0.0, 0.314], [-1.538, 2.664, 0.314], [-12.307, 0.0, 2.206], [-9.23, 0.0, 2.206], [-10.768, 2.664, 2.206], [-6.153, 0.0, 2.206], [-7.692, 2.664, 2.206], [-3.077, 0.0, 2.206], [-4.615, 2.664, 2.206], [0.0, 0.0, 2.206], [-1.538, 2.664, 2.206], [-1.538, 0.888, 2.831], [-12.307, -1.776, 2.831], [0.0, 3.553, 2.831], [-9.23, -1.776, 2.831], [-10.768, 0.888, 2.831], [-6.153, 3.553, 2.831], [-7.692, 0.888, 2.831], [-3.077, 3.553, 2.831], [-4.615, 0.888, 2.831], [-1.538, 0.875, 4.725], [-12.308, -1.768, 4.72], [-0.004, 3.549, 4.723], [-9.228, -1.784, 4.721], [-10.768, 0.892, 4.72], [-6.154, 3.557, 4.72], [-7.694, 0.88, 4.721], [-3.073, 3.549, 4.723], [-4.614, 0.896, 4.72], [-0.012, 1.773, 5.348], [-10.759, -0.885, 5.335], [-12.312, 1.785, 5.333], [-7.697, -0.896, 5.352], [-9.225, 1.768, 5.353], [-4.61, 4.449, 5.333], [-6.163, 1.78, 5.335], [-1.538, 4.426, 5.366], [-3.065, 1.772, 5.349], [-12.315, 1.79, 7.209], [-4.607, -0.874, 7.21], [-6.168, 1.781, 7.218], [-10.754, -0.884, 7.217], [-7.699, -0.9, 7.26], [-9.224, 1.765, 7.26], [-0.016, 1.771, 7.245], [-3.061, 1.771, 7.246], [-1.539, 4.419, 7.287], [-12.306, 0.005, 7.794], [-4.616, 2.67, 7.795], [-10.772, 2.666, 7.836], [-6.15, 0.002, 7.835], [-7.694, 2.657, 7.904], [-9.229, -0.008, 7.904], [-0.001, 5.328, 7.889], [-3.076, -0.001, 7.89], [-1.538, 2.646, 7.94], [-12.3, 0.005, 9.622], [-4.623, 2.668, 9.625], [-6.145, -0.001, 9.701], [-10.777, 2.664, 9.703], [-13.84, -2.662, 9.801], [-3.08, 0.002, 9.804], [-7.7, 2.661, 9.88], [-9.223, -0.004, 9.883], [-1.538, 2.642, 9.997], [-12.277, 1.728, 10.373], [-4.645, 4.392, 10.374], [-6.069, 1.753, 10.36], [-10.856, -0.911, 10.361], [-7.611, -0.862, 10.443], [-9.31, 1.804, 10.444], [-13.689, -0.896, 10.428], [-3.231, 1.769, 10.43], [-1.536, 4.486, 10.5], [-12.781, -0.895, 12.205], [-4.119, 1.777, 12.212], [-7.24, -0.787, 12.315], [-9.667, 1.883, 12.317], [-1.53, 4.583, 12.369], [-9.942, -0.756, 13.283], [-6.966, 1.905, 13.287], [-1.527, 1.935, 13.259], [-4.249, -0.819, 13.385], [-12.656, 1.842, 13.389], [-12.668, -0.824, 13.524], [-4.236, 1.845, 13.53], [-7.145, -0.762, 13.616], [-9.761, 1.908, 13.618], [-1.53, 4.607, 13.694], [-12.581, 1.895, 15.916], [-9.902, -0.78, 15.849], [-4.325, -0.774, 15.914], [-1.529, 1.9, 15.746], [-7.002, 1.884, 15.851], [-1.529, 4.566, 16.314], [-12.631, -0.776, 16.386], [-7.085, -0.778, 16.423], [-4.273, 1.888, 16.384], [-9.82, 1.886, 16.422], [-12.589, 1.884, 17.204], [-9.862, -0.784, 17.139], [-4.316, -0.781, 17.201], [-1.529, 1.901, 17.031], [-7.041, 1.878, 17.141], [-1.53, 4.546, 18.973], [-12.61, -0.784, 19.003], [-7.092, -0.796, 19.04], [-4.286, 1.883, 19.003], [-9.808, 1.869, 19.04], [-4.333, -0.791, 19.753], [-1.524, 1.918, 19.697], [-9.822, -0.79, 19.728], [-7.075, 1.873, 19.727], [-12.564, 1.873, 19.753], [-1.525, 4.647, 20.246], [-12.564, -0.815, 20.292], [-7.099, -0.792, 20.343], [-4.328, 1.853, 20.292], [-9.796, 1.873, 20.344]]}}, {"contact_face": "(112)", "contact_strains_percent": [-4.7, -5.0], "area_angstrom2": 65.6, "formula": "C104La19Si72", "electron_barrier_eV": 0.14, "hole_barrier_eV": 2.77, "interface_energy_J_per_m2": 1.93, "rough_electron_barrier_at_the_opposite_face_eV": 2.4, "k_mesh": [6, 2, 1], "largest_force_eV_per_angstrom": 0.106, "relaxation_settled": true, "thickest_mixed_layer_angstrom": 0.0, "contact_atoms": 51, "contact_atoms_over_3.6_angstrom_from_the_semiconductors": 36, "structure_from_the_learned_potential": {"lattice_angstrom": [[0.0, 5.329, 0.0], [-12.307, 0.0, 0.0], [1.563, 1.779, 37.012]], "species": ["C", "C", "C", "La", "La", "La", "C", "C", "C", "C", "La", "La", "La", "C", "C", "C", "C", "C", "C", "C", "C", "C", "Si", "Si", "Si", "Si", "Si", "Si", "Si", "Si", "C", "C", "C", "C", "C", "C", "C", "C", "Si", "Si", "Si", "Si", "Si", "Si", "Si", "Si", "C", "C", "C", "C", "C", "C", "C", "C", "Si", "Si", "Si", "Si", "Si", "Si", "Si", "Si", "C", "C", "C", "C", "C", "C", "C", "C", "Si", "Si", "Si", "Si", "Si", "Si", "Si", "Si", "C", "C", "C", "C", "C", "C", "C", "C", "Si", "Si", "Si", "Si", "Si", "Si", "Si", "Si", "C", "C", "C", "C", "C", "C", "C", "C", "Si", "Si", "Si", "Si", "Si", "Si", "Si", "Si", "C", "C", "C", "C", "C", "C", "C", "C", "Si", "Si", "Si", "Si", "Si", "Si", "Si", "Si", "C", "C", "C", "C", "C", "C", "C", "C", "Si", "Si", "Si", "Si", "Si", "Si", "Si", "Si", "Si", "C", "C", "C", "C", "C", "C", "C", "C", "Si", "Si", "Si", "Si", "Si", "Si", "Si", "La", "C", "C", "C", "La", "La", "La", "C", "C", "C", "C", "C", "C", "C", "La", "La", "La", "C", "C", "C", "C", "C", "La", "La", "La", "C", "C", "C", "C", "C", "C", "La", "La", "La", "C", "C", "C"], "cartesian_positions_angstrom": [[-9.7, 0.204, -15.23], [-1.491, 0.242, -15.164], [-5.682, 0.059, -14.991], [-10.285, 2.896, -14.958], [-1.868, 2.903, -14.918], [-6.108, 2.701, -14.782], [-10.543, 0.301, -14.272], [-2.348, 0.216, -14.204], [-6.582, 0.004, -14.076], [0.034, 3.016, -13.017], [-0.158, 0.395, -12.506], [-4.178, 5.033, -12.353], [-8.605, 5.146, -12.308], [0.014, 3.213, -11.768], [-6.138, 3.589, -10.455], [-10.763, 0.875, -10.452], [-0.005, 3.543, -10.409], [-3.132, 3.59, -10.402], [-9.191, 3.586, -10.392], [-7.697, 0.885, -10.37], [-1.553, 0.89, -10.398], [-4.612, 0.878, -10.343], [-6.156, 1.806, -9.894], [-3.088, 1.814, -9.848], [-9.226, 1.812, -9.842], [-10.687, 4.464, -9.784], [-1.648, 4.467, -9.787], [-7.628, 4.426, -9.723], [-12.306, 1.7, -9.738], [-4.659, 4.42, -9.673], [-6.156, 1.786, -7.894], [-9.236, 1.776, -7.888], [-10.776, 4.434, -7.883], [-3.076, 1.78, -7.882], [-1.534, 4.434, -7.882], [-12.304, 1.77, -7.862], [-7.686, 4.442, -7.829], [-4.623, 4.44, -7.799], [-7.689, 2.654, -7.254], [-9.232, 0.006, -7.255], [-1.551, 2.66, -7.252], [-4.622, 2.647, -7.242], [-10.758, 2.66, -7.252], [-3.074, 0.01, -7.245], [-12.309, 5.317, -7.249], [-6.159, 0.025, -7.231], [-9.235, 0.0, -5.349], [-10.77, 2.666, -5.348], [-6.157, 5.335, -5.331], [-7.695, 2.66, -5.344], [-3.073, 5.33, -5.342], [-4.617, 2.659, -5.337], [-0.001, -0.002, -5.347], [-1.538, 2.665, -5.346], [-10.768, 4.441, -4.728], [-0.0, 1.777, -4.729], [-7.694, 4.439, -4.73], [-9.231, 1.776, -4.728], [-4.616, 4.44, -4.73], [-6.156, 1.778, -4.722], [-1.539, 4.44, -4.727], [-3.077, 1.776, -4.726], [-10.768, 4.441, -2.831], [0.0, 1.776, -2.831], [-7.692, 4.441, -2.831], [-9.23, 1.776, -2.831], [-4.615, 4.441, -2.831], [-6.153, 1.776, -2.831], [-1.538, 4.441, -2.831], [-3.077, 1.776, -2.831], [0.0, 3.553, -2.204], [-1.538, 0.888, -2.204], [-9.23, 3.553, -2.204], [-10.768, 0.888, -2.204], [-6.153, 3.553, -2.204], [-7.692, 0.888, -2.204], [-3.077, 3.553, -2.204], [-4.615, 0.888, -2.204], [0.0, 3.553, -0.317], [-1.538, 0.888, -0.317], [-9.23, 3.553, -0.317], [-10.768, 0.888, -0.317], [-6.153, 3.553, -0.317], [-7.692, 0.888, -0.317], [-3.077, 3.553, -0.317], [-4.615, 0.888, -0.317], [-9.23, 0.0, 0.314], [-10.768, 2.664, 0.314], [-6.153, 5.329, 0.314], [-7.692, 2.664, 0.314], [-3.077, 5.329, 0.314], [-4.615, 2.664, 0.314], [0.0, 0.0, 0.314], [-1.538, 2.664, 0.314], [-9.23, 0.0, 2.206], [-10.768, 2.664, 2.206], [-6.153, 5.329, 2.206], [-7.692, 2.664, 2.206], [-3.077, 5.329, 2.206], [-4.615, 2.664, 2.206], [0.0, 0.0, 2.206], [-1.538, 2.664, 2.206], [0.0, 3.553, 2.831], [-1.538, 0.888, 2.831], [-9.23, 3.553, 2.831], [-10.768, 0.888, 2.831], [-6.153, 3.553, 2.831], [-7.692, 0.888, 2.831], [-3.077, 3.553, 2.831], [-4.615, 0.888, 2.831], [-0.015, 3.552, 4.724], [-1.548, 0.879, 4.736], [-9.231, 3.557, 4.732], [-10.771, 0.9, 4.736], [-6.138, 3.554, 4.72], [-7.691, 0.902, 4.733], [-3.075, 3.545, 4.743], [-4.604, 0.882, 4.734], [-10.792, 4.445, 5.305], [-0.027, 1.775, 5.338], [-7.67, 4.446, 5.298], [-9.232, 1.785, 5.335], [-4.599, 4.439, 5.368], [-6.127, 1.778, 5.331], [-1.551, 4.437, 5.376], [-3.075, 1.772, 5.381], [-7.655, 4.454, 7.171], [-10.805, 4.452, 7.183], [-6.111, 1.775, 7.224], [-0.044, 1.772, 7.235], [-4.602, 4.44, 7.278], [-1.547, 4.439, 7.294], [-3.074, 1.769, 7.302], [-9.232, 1.787, 7.328], [-9.228, 5.226, 7.739], [-7.583, 2.716, 7.77], [-10.881, 2.713, 7.781], [-6.128, 0.008, 7.875], [-0.023, 0.011, 7.899], [-4.595, 2.673, 7.922], [-1.556, 2.67, 7.941], [-3.078, 5.324, 7.965], [-9.229, 1.759, 9.398], [-9.227, 5.302, 9.612], [-7.686, 2.683, 9.678], [-10.778, 2.674, 9.692], [-6.18, 5.329, 9.76], [-12.282, 0.006, 9.798], [-4.638, 2.656, 9.844], [-1.52, 2.651, 9.873], [-3.082, 5.318, 9.896], [-10.709, 4.46, 10.391], [-6.193, 1.762, 10.376], [-7.734, 4.468, 10.402], [-12.265, 1.77, 10.451], [-3.087, 1.783, 10.472], [-4.677, 4.444, 10.553], [-1.493, 4.445, 10.558], [-9.244, 2.31, 12.211], [-6.494, 1.82, 12.213], [-11.953, 1.859, 12.302], [-3.131, 1.887, 12.356], [-11.729, 4.599, 13.316], [-3.122, 4.598, 13.36], [-6.844, 4.616, 13.416], [-6.75, 1.925, 13.468], [-11.574, 1.88, 13.552], [-3.153, 1.939, 13.623], [-9.275, 3.972, 14.111], [-9.293, 4.693, 15.194], [-1.062, 4.579, 15.201], [-4.906, 4.588, 15.204], [-1.428, 1.922, 15.706], [-9.773, 1.901, 15.708], [-5.393, 1.93, 15.733], [-5.849, 4.596, 16.099], [-1.938, 4.584, 16.153], [-11.625, 1.941, 17.397], [-3.306, 1.919, 17.449], [-7.422, 1.947, 17.319], [-7.857, 4.614, 17.793], [-12.174, 4.608, 17.984], [-3.797, 4.581, 17.965], [-0.221, 1.944, 18.338], [-4.208, 1.913, 18.369], [-8.348, 1.959, 18.216], [-9.856, 4.642, 19.472], [-1.711, 4.599, 19.719], [-5.768, 4.566, 19.65], [-6.216, 1.904, 20.031], [-10.327, 1.989, 19.952], [-2.138, 1.928, 20.148], [-10.764, 4.661, 20.414], [-2.639, 4.57, 20.643], [-6.674, 4.586, 20.578]]}, "structure_relaxed_in_r2scan": {"lattice_angstrom": [[0.0, 5.329, 0.0], [-12.307, 0.0, 0.0], [1.649, 1.734, 37.145]], "species": ["C", "C", "C", "La", "La", "La", "C", "C", "C", "C", "La", "La", "La", "C", "C", "C", "C", "C", "C", "C", "C", "C", "Si", "Si", "Si", "Si", "Si", "Si", "Si", "Si", "C", "C", "C", "C", "C", "C", "C", "C", "Si", "Si", "Si", "Si", "Si", "Si", "Si", "Si", "C", "C", "C", "C", "C", "C", "C", "C", "Si", "Si", "Si", "Si", "Si", "Si", "Si", "Si", "C", "C", "C", "C", "C", "C", "C", "C", "Si", "Si", "Si", "Si", "Si", "Si", "Si", "Si", "C", "C", "C", "C", "C", "C", "C", "C", "Si", "Si", "Si", "Si", "Si", "Si", "Si", "Si", "C", "C", "C", "C", "C", "C", "C", "C", "Si", "Si", "Si", "Si", "Si", "Si", "Si", "Si", "C", "C", "C", "C", "C", "C", "C", "C", "Si", "Si", "Si", "Si", "Si", "Si", "Si", "Si", "C", "C", "C", "C", "C", "C", "C", "C", "Si", "Si", "Si", "Si", "Si", "Si", "Si", "Si", "Si", "C", "C", "C", "C", "C", "C", "C", "C", "Si", "Si", "Si", "Si", "Si", "Si", "Si", "La", "C", "C", "C", "La", "La", "La", "C", "C", "C", "C", "C", "C", "C", "La", "La", "La", "C", "C", "C", "C", "C", "La", "La", "La", "C", "C", "C", "C", "C", "C", "La", "La", "La", "C", "C", "C"], "cartesian_positions_angstrom": [[-9.824, 0.228, -15.302], [-1.534, 0.237, -15.179], [-5.742, 0.074, -15.085], [-10.356, 2.907, -14.892], [-1.902, 2.9, -14.887], [-6.122, 2.726, -14.802], [-10.571, 0.29, -14.264], [-2.412, 0.228, -14.229], [-6.644, 0.019, -14.157], [-0.028, 2.999, -12.994], [-0.212, 0.378, -12.472], [-4.29, 5.045, -12.347], [-8.638, 5.206, -12.292], [-0.006, 3.199, -11.742], [-6.123, 3.584, -10.427], [-10.763, 0.867, -10.447], [-0.0, 3.531, -10.397], [-3.117, 3.579, -10.407], [-9.186, 3.568, -10.407], [-7.684, 0.884, -10.367], [-1.536, 0.886, -10.372], [-4.601, 0.875, -10.331], [-6.146, 1.803, -9.876], [-3.072, 1.808, -9.835], [-9.223, 1.807, -9.829], [-10.679, 4.455, -9.78], [-1.647, 4.466, -9.767], [-7.62, 4.414, -9.729], [-12.296, 1.685, -9.715], [-4.637, 4.402, -9.666], [-6.149, 1.784, -7.894], [-9.23, 1.776, -7.89], [-10.769, 4.431, -7.881], [-3.071, 1.782, -7.88], [-1.527, 4.43, -7.871], [-12.294, 1.774, -7.849], [-7.684, 4.441, -7.842], [-4.613, 4.442, -7.806], [-7.682, 2.654, -7.256], [-9.226, 0.007, -7.257], [-1.548, 2.658, -7.245], [-4.614, 2.647, -7.242], [-10.748, 2.66, -7.246], [-3.066, 0.014, -7.243], [-12.302, 5.315, -7.245], [-6.154, 0.023, -7.238], [-9.231, 0.001, -5.348], [-10.765, 2.666, -5.343], [-6.153, 5.334, -5.335], [-7.69, 2.662, -5.344], [-3.07, 5.33, -5.34], [-4.613, 2.66, -5.336], [0.004, -0.002, -5.344], [-1.534, 2.664, -5.341], [-10.764, 4.441, -4.729], [0.003, 1.777, -4.729], [-7.69, 4.44, -4.732], [-9.226, 1.776, -4.73], [-4.613, 4.44, -4.73], [-6.152, 1.778, -4.725], [-1.536, 4.44, -4.727], [-3.075, 1.776, -4.726], [-10.768, 4.441, -2.831], [0.0, 1.776, -2.831], [-7.692, 4.441, -2.831], [-9.23, 1.776, -2.831], [-4.615, 4.441, -2.831], [-6.153, 1.776, -2.831], [-1.538, 4.441, -2.831], [-3.077, 1.776, -2.831], [0.0, 3.553, -2.204], [-1.538, 0.888, -2.204], [-9.23, 3.553, -2.204], [-10.768, 0.888, -2.204], [-6.153, 3.553, -2.204], [-7.692, 0.888, -2.204], [-3.077, 3.553, -2.204], [-4.615, 0.888, -2.204], [0.0, 3.553, -0.317], [-1.538, 0.888, -0.317], [-9.23, 3.553, -0.317], [-10.768, 0.888, -0.317], [-6.153, 3.553, -0.317], [-7.692, 0.888, -0.317], [-3.077, 3.553, -0.317], [-4.615, 0.888, -0.317], [-9.23, 0.0, 0.314], [-10.768, 2.664, 0.314], [-6.153, 5.329, 0.314], [-7.692, 2.664, 0.314], [-3.077, 5.329, 0.314], [-4.615, 2.664, 0.314], [0.0, 0.0, 0.314], [-1.538, 2.664, 0.314], [-9.23, 0.0, 2.206], [-10.768, 2.664, 2.206], [-6.153, 5.329, 2.206], [-7.692, 2.664, 2.206], [-3.077, 5.329, 2.206], [-4.615, 2.664, 2.206], [0.0, 0.0, 2.206], [-1.538, 2.664, 2.206], [0.0, 3.553, 2.831], [-1.538, 0.888, 2.831], [-9.23, 3.553, 2.831], [-10.768, 0.888, 2.831], [-6.153, 3.553, 2.831], [-7.692, 0.888, 2.831], [-3.077, 3.553, 2.831], [-4.615, 0.888, 2.831], [-0.013, 3.553, 4.724], [-1.546, 0.881, 4.735], [-9.232, 3.559, 4.728], [-10.772, 0.898, 4.732], [-6.14, 3.556, 4.719], [-7.69, 0.902, 4.728], [-3.075, 3.548, 4.74], [-4.604, 0.884, 4.731], [-10.789, 4.445, 5.315], [-0.024, 1.778, 5.343], [-7.673, 4.448, 5.305], [-9.233, 1.785, 5.33], [-4.602, 4.441, 5.369], [-6.13, 1.78, 5.333], [-1.549, 4.438, 5.378], [-3.074, 1.776, 5.381], [-7.662, 4.457, 7.175], [-10.8, 4.452, 7.192], [-6.117, 1.779, 7.217], [-0.037, 1.776, 7.233], [-4.603, 4.442, 7.271], [-1.547, 4.437, 7.288], [-3.074, 1.775, 7.292], [-9.233, 1.788, 7.292], [-9.228, 5.241, 7.764], [-7.597, 2.713, 7.775], [-10.868, 2.707, 7.799], [-6.129, 0.013, 7.882], [-0.024, 0.013, 7.905], [-4.598, 2.675, 7.924], [-1.551, 2.668, 7.948], [-3.076, 5.33, 7.965], [-9.226, 1.771, 9.454], [-9.22, 5.314, 9.642], [-7.679, 2.7, 9.655], [-10.78, 2.681, 9.695], [-6.168, 5.35, 9.763], [-12.286, 0.016, 9.793], [-4.633, 2.672, 9.831], [-1.516, 2.657, 9.871], [-3.078, 5.333, 9.878], [-10.724, 4.471, 10.414], [-6.193, 1.784, 10.381], [-7.708, 4.478, 10.425], [-12.267, 1.766, 10.475], [-3.088, 1.79, 10.472], [-4.666, 4.458, 10.577], [-1.498, 4.454, 10.593], [-9.198, 2.407, 12.249], [-6.554, 1.885, 12.193], [-11.919, 1.816, 12.328], [-3.12, 1.903, 12.357], [-11.817, 4.546, 13.356], [-3.18, 4.59, 13.433], [-6.837, 4.621, 13.493], [-6.502, 1.948, 13.481], [-11.481, 1.844, 13.568], [-3.097, 1.922, 13.623], [-9.312, 4.188, 14.232], [-9.251, 4.525, 15.489], [-1.127, 4.555, 15.266], [-4.897, 4.595, 15.327], [-1.485, 1.891, 15.775], [-9.834, 1.822, 15.695], [-5.424, 1.923, 15.79], [-5.859, 4.579, 16.202], [-1.964, 4.563, 16.257], [-11.633, 1.902, 17.457], [-3.291, 1.893, 17.576], [-7.436, 1.903, 17.392], [-7.9, 4.557, 17.843], [-12.177, 4.562, 18.031], [-3.816, 4.56, 18.04], [-0.191, 1.902, 18.436], [-4.211, 1.897, 18.472], [-8.374, 1.898, 18.274], [-9.857, 4.601, 19.592], [-1.679, 4.562, 19.804], [-5.755, 4.534, 19.814], [-6.248, 1.868, 20.13], [-10.331, 1.946, 20.052], [-2.113, 1.895, 20.262], [-10.763, 4.615, 20.529], [-2.617, 4.54, 20.71], [-6.693, 4.554, 20.708]]}}, {"contact_face": "(112)", "contact_strains_percent": [6.9, -4.7], "area_angstrom2": 49.2, "formula": "C82La16Si54", "electron_barrier_eV": 1.13, "hole_barrier_eV": 1.78, "interface_energy_J_per_m2": 1.82, "rough_electron_barrier_at_the_opposite_face_eV": 1.49, "k_mesh": [6, 4, 1], "largest_force_eV_per_angstrom": 0.101, "relaxation_settled": true, "thickest_mixed_layer_angstrom": 0.0, "contact_atoms": 44, "contact_atoms_over_3.6_angstrom_from_the_semiconductors": 30, "structure_from_the_learned_potential": {"lattice_angstrom": [[0.0, 5.329, 0.0], [-9.23, 0.0, 0.0], [-2.432, 1.286, 38.78]], "species": ["La", "La", "C", "C", "C", "C", "C", "C", "La", "La", "La", "C", "C", "C", "C", "C", "C", "C", "C", "Si", "Si", "Si", "Si", "Si", "Si", "C", "C", "C", "C", "C", "C", "Si", "Si", "Si", "Si", "Si", "Si", "C", "C", "C", "C", "C", "C", "Si", "Si", "Si", "Si", "Si", "Si", "C", "C", "C", "C", "C", "C", "Si", "Si", "Si", "Si", "Si", "Si", "C", "C", "C", "C", "C", "C", "Si", "Si", "Si", "Si", "Si", "Si", "C", "C", "C", "C", "C", "C", "Si", "Si", "Si", "Si", "Si", "Si", "C", "C", "C", "C", "C", "C", "Si", "Si", "Si", "Si", "Si", "Si", "C", "C", "C", "C", "C", "C", "Si", "Si", "Si", "Si", "Si", "Si", "Si", "C", "C", "C", "C", "C", "C", "Si", "Si", "Si", "Si", "Si", "La", "C", "C", "La", "La", "C", "C", "C", "C", "C", "La", "La", "C", "C", "C", "La", "La", "C", "C", "C", "C", "La", "La", "C", "C", "C", "C", "La", "La", "C", "C"], "cartesian_positions_angstrom": [[-6.698, 0.584, -15.394], [-2.507, 0.508, -15.258], [-1.98, 3.178, -15.4], [-3.064, 3.181, -14.664], [-7.288, 3.461, -14.563], [-7.71, 2.533, -13.759], [-5.076, 0.505, -13.113], [-1.239, 0.347, -12.991], [-4.938, 3.173, -12.812], [-1.222, 3.051, -12.658], [-7.81, 0.04, -12.481], [-4.82, 0.659, -11.866], [-1.397, 0.576, -11.752], [-3.07, 3.551, -10.486], [-4.636, 0.885, -10.48], [-6.174, 3.589, -10.422], [-1.522, 0.89, -10.398], [-9.209, 3.591, -10.391], [-7.694, 0.88, -10.256], [-3.094, 1.829, -9.812], [-4.619, 4.389, -9.784], [-6.22, 1.835, -9.775], [-1.541, 4.378, -9.739], [-9.156, 1.833, -9.734], [-7.682, 4.428, -9.681], [-3.084, 1.769, -7.922], [-4.607, 4.445, -7.894], [-6.139, 1.782, -7.879], [-1.548, 4.436, -7.866], [-0.012, 1.78, -7.856], [-7.69, 4.431, -7.814], [-4.614, 2.668, -7.25], [-3.082, 0.001, -7.249], [-6.146, 0.004, -7.238], [-1.548, 2.659, -7.239], [-0.005, 5.327, -7.226], [-7.687, 2.656, -7.214], [-6.148, 5.33, -5.344], [-7.691, 2.657, -5.331], [-3.079, 5.334, -5.354], [-4.611, 2.666, -5.354], [-0.006, -0.001, -5.338], [-1.546, 2.664, -5.349], [-7.69, 4.441, -4.72], [-0.004, 1.774, -4.717], [-4.613, 4.442, -4.721], [-6.149, 1.775, -4.718], [-1.543, 4.441, -4.72], [-3.079, 1.777, -4.719], [-7.692, 4.441, -2.831], [0.0, 1.776, -2.831], [-4.615, 4.441, -2.831], [-6.153, 1.776, -2.831], [-1.538, 4.441, -2.831], [-3.077, 1.776, -2.831], [0.0, 3.553, -2.204], [-1.538, 0.888, -2.204], [-6.153, 3.553, -2.204], [-7.692, 0.888, -2.204], [-3.077, 3.553, -2.204], [-4.615, 0.888, -2.204], [0.0, 3.553, -0.317], [-1.538, 0.888, -0.317], [-6.153, 3.553, -0.317], [-7.692, 0.888, -0.317], [-3.077, 3.553, -0.317], [-4.615, 0.888, -0.317], [-6.153, 5.329, 0.314], [-7.692, 2.664, 0.314], [-3.077, 5.329, 0.314], [-4.615, 2.664, 0.314], [0.0, 0.0, 0.314], [-1.538, 2.664, 0.314], [-6.153, 5.329, 2.206], [-7.692, 2.664, 2.206], [-3.077, 5.329, 2.206], [-4.615, 2.664, 2.206], [0.0, 0.0, 2.206], [-1.538, 2.664, 2.206], [0.0, 3.553, 2.831], [-1.538, 0.888, 2.831], [-6.153, 3.553, 2.831], [-7.692, 0.888, 2.831], [-3.077, 3.553, 2.831], [-4.615, 0.888, 2.831], [0.008, 3.55, 4.726], [-1.539, 0.899, 4.741], [-6.16, 3.549, 4.726], [-7.691, 0.878, 4.728], [-3.078, 3.555, 4.739], [-4.614, 0.897, 4.742], [-7.69, 4.436, 5.364], [0.018, 1.775, 5.344], [-4.633, 4.444, 5.32], [-6.169, 1.773, 5.346], [-1.522, 4.444, 5.315], [-3.077, 1.783, 5.349], [-1.506, 4.452, 7.197], [-4.649, 4.451, 7.206], [-9.197, 1.771, 7.248], [-6.184, 1.769, 7.251], [-7.689, 4.436, 7.277], [-3.078, 1.785, 7.35], [-3.077, 5.23, 7.773], [-1.443, 2.712, 7.802], [-4.712, 2.71, 7.811], [-9.211, 5.332, 7.906], [-6.173, 0.006, 7.923], [-7.688, 2.675, 7.938], [-3.076, 1.751, 9.472], [-3.08, 5.289, 9.652], [-1.524, 2.679, 9.718], [-4.629, 2.674, 9.732], [-0.01, 5.322, 9.804], [-6.152, 5.325, 9.831], [-7.688, 2.655, 9.876], [-0.023, 1.763, 10.412], [-1.579, 4.468, 10.449], [-4.573, 4.459, 10.452], [-6.126, 1.767, 10.471], [-7.704, 4.45, 10.581], [-3.072, 2.321, 12.255], [-0.304, 1.845, 12.253], [-5.82, 1.846, 12.313], [-0.553, 4.62, 13.466], [-5.752, 4.574, 13.425], [-0.551, 1.951, 13.511], [-5.354, 1.882, 13.535], [-2.988, 4.448, 14.76], [-7.596, 4.544, 15.145], [-3.969, 4.478, 15.62], [-3.664, 1.81, 15.607], [-8.092, 1.881, 15.622], [-8.636, 4.534, 15.943], [-0.982, 1.85, 17.134], [-5.619, 1.836, 17.2], [-6.119, 4.506, 17.5], [-1.511, 4.506, 17.459], [-2.021, 1.839, 17.89], [-6.671, 1.842, 17.957], [-8.272, 4.506, 19.262], [-3.558, 4.504, 19.187], [-4.11, 1.838, 19.562], [-8.763, 1.84, 19.594], [-0.067, 4.504, 20.034], [-4.6, 4.502, 19.939], [-6.18, 1.837, 21.098], [-1.67, 1.838, 21.306], [-2.278, 4.502, 21.784], [-6.627, 4.499, 21.515], [-7.236, 1.839, 21.877], [-2.709, 1.83, 22.071]]}, "structure_relaxed_in_r2scan": {"lattice_angstrom": [[0.0, 5.329, 0.0], [-9.23, 0.0, 0.0], [-2.46, 1.106, 38.963]], "species": ["La", "La", "C", "C", "C", "C", "C", "C", "La", "La", "La", "C", "C", "C", "C", "C", "C", "C", "C", "Si", "Si", "Si", "Si", "Si", "Si", "C", "C", "C", "C", "C", "C", "Si", "Si", "Si", "Si", "Si", "Si", "C", "C", "C", "C", "C", "C", "Si", "Si", "Si", "Si", "Si", "Si", "C", "C", "C", "C", "C", "C", "Si", "Si", "Si", "Si", "Si", "Si", "C", "C", "C", "C", "C", "C", "Si", "Si", "Si", "Si", "Si", "Si", "C", "C", "C", "C", "C", "C", "Si", "Si", "Si", "Si", "Si", "Si", "C", "C", "C", "C", "C", "C", "Si", "Si", "Si", "Si", "Si", "Si", "C", "C", "C", "C", "C", "C", "Si", "Si", "Si", "Si", "Si", "Si", "Si", "C", "C", "C", "C", "C", "C", "Si", "Si", "Si", "Si", "Si", "La", "C", "C", "La", "La", "C", "C", "C", "C", "C", "La", "La", "C", "C", "C", "La", "La", "C", "C", "C", "C", "La", "La", "C", "C", "C", "C", "La", "La", "C", "C"], "cartesian_positions_angstrom": [[-6.704, 0.793, -15.411], [-2.468, 0.73, -15.305], [-1.965, 3.417, -15.467], [-3.08, 3.377, -14.753], [-7.411, 3.8, -14.58], [-7.709, 2.746, -13.859], [-5.038, 0.73, -13.071], [-1.272, 0.626, -12.956], [-4.992, 3.383, -12.949], [-1.084, 3.298, -12.874], [-7.741, 0.477, -12.563], [-4.788, 0.793, -11.823], [-1.428, 0.742, -11.708], [-3.068, 3.538, -10.493], [-4.624, 0.87, -10.421], [-6.155, 3.558, -10.438], [-1.533, 0.872, -10.33], [-9.227, 3.558, -10.412], [-7.7, 0.869, -10.257], [-3.092, 1.832, -9.789], [-4.61, 4.363, -9.791], [-6.205, 1.824, -9.764], [-1.544, 4.349, -9.752], [-9.174, 1.825, -9.726], [-7.686, 4.399, -9.749], [-3.084, 1.764, -7.9], [-4.609, 4.435, -7.89], [-6.142, 1.771, -7.869], [-1.548, 4.43, -7.866], [-0.012, 1.772, -7.846], [-7.69, 4.417, -7.85], [-4.616, 2.661, -7.242], [-3.082, -0.008, -7.249], [-6.153, -0.011, -7.249], [-1.547, 2.656, -7.232], [0.002, 5.314, -7.24], [-7.689, 2.654, -7.222], [-6.151, 5.324, -5.348], [-7.691, 2.653, -5.334], [-3.079, 5.329, -5.35], [-4.612, 2.663, -5.347], [-0.002, -0.007, -5.343], [-1.545, 2.66, -5.342], [-7.691, 4.436, -4.721], [-0.003, 1.769, -4.719], [-4.615, 4.44, -4.722], [-6.151, 1.77, -4.72], [-1.542, 4.439, -4.721], [-3.079, 1.773, -4.718], [-7.692, 4.441, -2.831], [0.0, 1.776, -2.831], [-4.615, 4.441, -2.831], [-6.153, 1.776, -2.831], [-1.538, 4.441, -2.831], [-3.077, 1.776, -2.831], [0.0, 3.553, -2.204], [-1.538, 0.888, -2.204], [-6.153, 3.553, -2.204], [-7.692, 0.888, -2.204], [-3.077, 3.553, -2.204], [-4.615, 0.888, -2.204], [0.0, 3.553, -0.317], [-1.538, 0.888, -0.317], [-6.153, 3.553, -0.317], [-7.692, 0.888, -0.317], [-3.077, 3.553, -0.317], [-4.615, 0.888, -0.317], [-6.153, 5.329, 0.314], [-7.692, 2.664, 0.314], [-3.077, 5.329, 0.314], [-4.615, 2.664, 0.314], [0.0, 0.0, 0.314], [-1.538, 2.664, 0.314], [-6.153, 5.329, 2.206], [-7.692, 2.664, 2.206], [-3.077, 5.329, 2.206], [-4.615, 2.664, 2.206], [0.0, 0.0, 2.206], [-1.538, 2.664, 2.206], [0.0, 3.553, 2.831], [-1.538, 0.888, 2.831], [-6.153, 3.553, 2.831], [-7.692, 0.888, 2.831], [-3.077, 3.553, 2.831], [-4.615, 0.888, 2.831], [0.009, 3.545, 4.723], [-1.532, 0.888, 4.717], [-6.16, 3.542, 4.725], [-7.69, 0.877, 4.73], [-3.077, 3.555, 4.715], [-4.62, 0.885, 4.719], [-7.689, 4.432, 5.37], [0.008, 1.77, 5.356], [-4.627, 4.435, 5.336], [-6.158, 1.767, 5.36], [-1.526, 4.437, 5.33], [-3.077, 1.776, 5.325], [-1.518, 4.432, 7.207], [-4.634, 4.428, 7.219], [-9.217, 1.768, 7.257], [-6.159, 1.764, 7.266], [-7.688, 4.431, 7.283], [-3.077, 1.769, 7.202], [-3.075, 5.296, 7.78], [-1.54, 2.66, 7.826], [-4.611, 2.655, 7.845], [-9.228, 5.321, 7.904], [-6.152, -0.009, 7.922], [-7.687, 2.662, 7.924], [-3.063, 1.628, 10.195], [-3.072, 5.241, 9.622], [-1.548, 2.65, 9.71], [-4.601, 2.637, 9.745], [-0.004, 5.334, 9.83], [-6.143, 5.329, 9.862], [-7.686, 2.669, 9.858], [-0.033, 1.8, 10.376], [-1.571, 4.432, 10.411], [-4.557, 4.422, 10.427], [-6.124, 1.796, 10.438], [-7.701, 4.458, 10.604], [-2.998, 2.938, 12.621], [-0.252, 2.071, 12.226], [-5.835, 2.028, 12.316], [-0.534, 4.859, 13.496], [-5.895, 4.764, 13.376], [-0.202, 2.151, 13.495], [-5.413, 2.046, 13.535], [-2.97, 4.611, 14.976], [-7.635, 4.743, 15.226], [-4.035, 4.573, 15.737], [-3.793, 1.907, 15.72], [-8.175, 2.038, 15.736], [-8.661, 4.663, 16.045], [-1.022, 1.941, 17.238], [-5.683, 1.936, 17.343], [-6.206, 4.597, 17.559], [-1.519, 4.584, 17.536], [-2.079, 1.912, 17.968], [-6.711, 1.919, 18.131], [-8.314, 4.575, 19.376], [-3.576, 4.577, 19.301], [-4.149, 1.907, 19.688], [-8.797, 1.91, 19.724], [-0.126, 4.573, 20.128], [-4.598, 4.574, 20.071], [-6.203, 1.896, 21.212], [-1.697, 1.912, 21.451], [-2.293, 4.568, 22.02], [-6.619, 4.562, 21.606], [-7.267, 1.904, 21.976], [-2.775, 1.891, 22.16]]}}], "notes_on_the_results": {"notes": ["the search could add or remove atoms at the chemical potentials given, as if from a reservoir, and the interface energy includes what that gained; had the two crystals been their only source, with pure elements left over, the same cells would give 1.98 J/m², or less if those elements reacted in turn"]}, "run_times": ["structure search with the learned potential PET-MAD, 4 runs (96 to 221 atoms): 456 to 847 s each on 16 vCPUs (AMD EPYC, Intel Xeon).", "r²SCAN relaxation in our DFT code, 3 runs (152 to 221 atoms): 381 to 623 s each on 16 vCPUs (AMD EPYC, Intel Xeon).", "r²SCAN single point in our DFT code (221 atoms): 376 s on 16 vCPUs (AMD EPYC).", "r²SCAN single point in our DFT code, 2 runs (152 to 195 atoms): 113 to 126 s each on 16 vCPUs (AMD EPYC, Intel Xeon)."]}